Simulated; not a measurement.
{"formula": "PtAgAu4", "space_group": "Cmc2_1", "property": "electric field gradients and quadrupole couplings", "method": {"name": "r²SCAN", "program": "dft", "known_error": "These runs use's own PAW data, which differ from the ground state's."}, "notes": ["The gradients are for atoms at rest. Vzz is the tensor's principal value of largest size. A coupling is the size of eQVzz/h, for the isotope's tabulated quadrupole moment Q (Stone, IAEA, INDC(NDS)-0833, 2021). A site's number counts its element's sites in the structure's order.", "Spin–orbit coupling is left out, which can move the gradients at and beside Pt and Au. In our tests it moved some heavy elements' by next to nothing, and Bi's in Bi₂Se₃ by over half.", "We haven't compared a gradient at Pt with measurement, so the known error doesn't cover it."], "caution": "Some of these results are doubtful; see the notes after them.", "values": {"sites": {"Pt": {"Vzz_1e21_V_per_m2": -4.45, "asymmetry": 0.37}, "Ag": {"Vzz_1e21_V_per_m2": -3.19, "asymmetry": 0.63}, "Au1": {"Vzz_1e21_V_per_m2": -3.95, "asymmetry": 0.97, "Vzz_axis": "towards a neighbouring Pt", "isotope": "197Au", "quadrupole_coupling_size_MHz": 52.3, "highest_NQR_line_MHz": 30.0}, "Au2": {"Vzz_1e21_V_per_m2": 7.4, "asymmetry": 0.69, "Vzz_axis": "along c", "isotope": "197Au", "quadrupole_coupling_size_MHz": 97.8, "highest_NQR_line_MHz": 52.6}, "Au3": {"Vzz_1e21_V_per_m2": 5.15, "asymmetry": 0.66, "Vzz_axis": "at 32° to its shortest bond (to Ag)", "isotope": "197Au", "quadrupole_coupling_size_MHz": 68.1, "highest_NQR_line_MHz": 36.4}, "Au4": {"Vzz_1e21_V_per_m2": 4.41, "asymmetry": 0.8, "Vzz_axis": "at 86° to its shortest bond (to Pt)", "isotope": "197Au", "quadrupole_coupling_size_MHz": 58.3, "highest_NQR_line_MHz": 32.1}}}, "structure": {"cell": {"a": 2.866, "b": 14.916, "c": 9.579}, "sites": [["Pt", "4a", 0, 0.1649, 0], ["Ag", "4a", 0, 0.2783, 0.2517], ["Au", "4a", 0, 0.0573, 0.7504], ["Au", "4a", 0, 0.171, 0.4992], ["Au", "4a", 0, 0.3874, 0.745], ["Au", "4a", 0, 0.4988, 0.9988]], "relaxed_in": "r²SCAN", "starting_structure": "a calculated one from the Alexandria database"}, "ground_state": {"method": "r²SCAN", "program": "dft", "energy_above_hull_meV_per_atom": 25, "magnetic_order": "none"}, "notes_on_the_results": {"notes": ["At Au1, a coarser mesh of k-points changes the gradient by 10%.", "At Au2, a coarser mesh of k-points changes the gradient by 5%.", "At Au3, a coarser mesh of k-points changes the gradient by 5%.", "By Löwdin's projections in the DFT code, Au2's d orbitals hold 9.76 electrons, and dxy + dx²−y² − (dxz + dyz)/2 − dz² is −0.03, with z along the axis of Vzz; Au3's d orbitals hold 9.77 electrons, and dxy + dx²−y² − (dxz + dyz)/2 − dz² is −0.02, with z along the axis of Vzz; Au4's d orbitals hold 9.75 electrons, and dxy + dx²−y² − (dxz + dyz)/2 − dz² is −0.02, with z along the axis of Vzz. These counts move charge from anions to cations, so they compare only between sites with like neighbours, and to about 0.03 electron. A positive imbalance makes Vzz more positive, but uneven p orbitals, which aren't counted, often outweigh it.", "The gradient at Pt is what is left of large parts that cancel.", "The gradient at Au1, Au2, Au3 and Au4 is less sure than the known error says. Those of linear gold(I) were 11 to 38% too small, and those of square-planar gold(III) up to 1.9 mm/s off, most of all where the measured one is near zero.", "At Pt and Ag, a coarser mesh of k-points may change the gradient by up to a quarter, or by 0.04 × 10²¹ V/m² where it is small.", "Where the asymmetry is near 1, Vzz's sign and axis say little."]}, "run_times": {"this_property": ["r²SCAN single point with electric field gradients (12 atoms, 900 k-points): 4.7 min on 4 vCPUs (Intel Xeon).", "r²SCAN single point with electric field gradients on a coarser k-mesh as a check (12 atoms, 540 k-points): 3.2 min on 4 vCPUs (Intel Xeon).", "r²SCAN single point (12 atoms, 540 k-points): 55 s on 16 vCPUs (Intel Xeon).", "Together these used 46 vCPU-minutes."]}}